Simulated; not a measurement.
{"formula": "Pt5Cu3", "space_group": "P1", "property": "relaxed structure and formation energy", "method": {"name": "r²SCAN", "program": "dft", "known_error": "On alloys and other crystals with few anions or none in our tests, it missed measured formation enthalpies by 0.05 eV per atom and volumes by 1.5% on average. Its competing phases and elements may have used any of our builds. Put on one zero, their energies agreed within 0.13 meV per atom in nine of ten, but about one magnetic run in fifty ended in another state."}, "notes": ["A learned potential took the relaxation's first steps, and DFT finished it. No distortion of lower symmetry was looked for, except any that an order of spins or orbitals brings, so the crystal may be unstable against one.", "The values with spin–orbit coupling rest on a further run, with no atom moved. All the others leave it out.", "The hull is built from a list of measured and predicted phases of these elements, in the same method. Most of those were relaxed by a learned potential and then loosely by DFT, which in a few left the potential's cell as it was.", "In our tests the cohesive energies of 22 transition metals missed by 0.4 eV per atom on average, and a compound carries its elements' errors in proportion.", "The states at the Fermi level are averaged over about 0.1 eV.", "A label such as Pt1 counts that element's sites, in the structure's order.", "The formation energy is relative to fcc Pt and fcc Cu."], "caution": "Some of these results are doubtful; see the notes after them.", "structure": {"cell": {"a": 4.691, "b": 4.687, "c": 5.412, "alpha": 73.32, "beta": 89.89, "gamma": 80.47}, "sites": [["Pt", "1a", 0, 0, 0], ["Pt", "1a", 0.0026, 0.9962, 0.5054], ["Pt", "1a", 0.2594, 0.5004, 0.8655], ["Pt", "1a", 0.5022, 0.9974, 0.26], ["Pt", "1a", 0.7517, 0.5014, 0.1319], ["Cu", "1a", 0.2559, 0.4949, 0.3806], ["Cu", "1a", 0.5024, 0.0013, 0.7504], ["Cu", "1a", 0.7506, 0.4981, 0.6284]], "relaxed_in": "r²SCAN", "before_relaxation": {"source": "a calculated one from the Alexandria database", "space_group": "P1", "cell": {"a": 4.73, "b": 4.734, "c": 5.483, "alpha": 73.23, "beta": 89.98, "gamma": 80.41}, "sites": [["Pt", "1a", 0, 0, 0], ["Pt", "1a", 0.002, 0.9966, 0.5062], ["Pt", "1a", 0.258, 0.5006, 0.8671], ["Pt", "1a", 0.5015, 0.9972, 0.2604], ["Pt", "1a", 0.7512, 0.5014, 0.1316], ["Cu", "1a", 0.255, 0.4957, 0.3813], ["Cu", "1a", 0.5025, 0.0014, 0.7506], ["Cu", "1a", 0.7496, 0.4984, 0.6283]]}}, "values": {"formation_energy_eV_per_atom": -0.125, "energy_above_hull_meV_per_atom": 38, "cohesive_energy_eV_per_atom": 5.14, "band_gap_eV": 0.0, "states_at_fermi_level_per_eV_per_atom": 0.88, "unenhanced_sommerfeld_coefficient_mJ_per_K2_per_mol_of_atoms": 2.08, "density_g_per_cm3": 17.25, "volume_Å3_per_atom": 14.03, "magnetic_order": "none", "formation_energy_with_spin_orbit_eV_per_atom": -0.117, "band_gap_with_spin_orbit_eV": 0.0, "states_at_fermi_level_with_spin_orbit_per_eV_per_atom": 0.83, "dimensions_of_bonding": 3, "is_polar": true, "nearest_neighbours_Å": {"Pt–Cu": 2.63, "Pt–Pt": 2.67}, "neighbours": {"Pt1": "8 Pt at 2.68 to 2.74 Å and 4 Cu (2 at 2.70, 1 at 2.71 and 1 at 2.75 Å) [cuboctahedron]", "Pt2": "6 Pt at 2.67 to 2.73 Å and 6 Cu at 2.69 to 2.72 Å [cuboctahedron]", "Pt3": "6 Cu at 2.63 to 2.78 Å and 6 Pt at 2.67 to 2.78 Å [cuboctahedron]", "Pt4 and Pt5": "5 Cu at 2.66 to 2.75 Å and 7 Pt at 2.69 to 2.78 Å [cuboctahedron]", "Cu1 and Cu2": "9 Pt at 2.63 to 2.78 Å and 3 Cu at 2.68 to 2.72 Å [cuboctahedron]", "Cu3": "8 Pt at 2.63 to 2.73 Å and 4 Cu (2 at 2.69, 1 at 2.71 and 1 at 2.72 Å) [cuboctahedron]"}, "lowest_mixture_of_other_formulas": [{"formula": "Pt3Cu", "space_group": "Cmmm", "share_of_atoms": 0.5, "formation_energy_eV_per_atom": -0.141, "structure_is_from": "Alexandria"}, {"formula": "PtCu", "space_group": "R-3m", "share_of_atoms": 0.5, "formation_energy_eV_per_atom": -0.184, "structure_is_from": "the Materials Project"}], "energy_above_that_mixture_meV_per_atom": 38}, "notes_on_the_results": {"notes": ["Another structure of this formula, one from Alexandria in space group R-3m, lies 36 meV per atom below the crystal. That structure has a formation energy of −0.161 eV per atom and 14.1 Å³ per atom, and is listed with 8 atoms in its primitive cell. On its own mesh of k-points, that structure's gap is zero in r²SCAN.", "No lower state came from starting with parallel or opposed spins."]}, "run_times": {"relaxation_and_ground_state": ["The learned potential PET-MAD, first guess at the structure, which DFT may not use (8 atoms): 12 s on 4 vCPUs (AMD EPYC).", "r²SCAN single point, 2 runs (8 atoms): 21 s (320 k-points, light settings) and 36 s (96 k-points, spin-polarised) on 4 vCPUs (Intel Xeon).", "r²SCAN single point, 13 runs (8 atoms): from 13 s (320 k-points, spin-polarised, light settings) to 32 s (847 k-points) on 16 vCPUs, summing to 4.7 min.", "r²SCAN relaxation, 2 runs (8 atoms): 25 s (336 k-points, 5 steps) and 52 s (847 k-points, 3 steps) on 16 vCPUs (Intel Xeon).", "r²SCAN single point with band energies (8 atoms, 420 k-points, bands at 994 k-points): 47 s on 16 vCPUs (Intel Xeon).", "r²SCAN single point with density of states (8 atoms, 168 k-points, 1,344-point k-mesh for the density of states): 25 s on 16 vCPUs (Intel Xeon).", "r²SCAN+SOC single point with density of states (8 atoms, 168 k-points, 1,344-point k-mesh for the density of states): 2.1 min on 16 vCPUs (Intel Xeon).", "Together these used 2.6 vCPU-hours."]}}